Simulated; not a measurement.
{"formula": "Ag2Al2TeSe3", "space_group": "C2", "property": "piezoelectric response", "method": {"name": "r²SCAN+rVV10, from the Berry phases and stresses of strained cells, the Born charges and the vibrations at Γ, at 0 K, with the response to a field in r²SCAN", "program": "dft", "known_error": "In our tests of r²SCAN on three crystals like wurtzite, d₃₃ was 2 to 20% from the measured one, and a soft crystal's coefficients, or those whose electrons' and atoms' parts largely cancel, can be much further off."}, "notes": ["The coefficients are the independent ones of one domain, in Voigt's notation, with x along a and y in the plane of a and b. e is for a held strain, and d for a free crystal.", "The values leave out spin–orbit coupling.", "The remaining notes are on the crystal's structure and ground state.", "r²SCAN+rVV10 puts Cu's and Ag's filled d levels too high, so such a compound's gap is typically 0.6 to 1.1 eV too narrow, and can close."], "structure": {"cell": {"a": 12.573, "b": 6.013, "c": 6.137, "beta": 117.71}, "sites": [["Ag", "4c", 0.133, 0, 0.873], ["Al", "4c", 0.129, 0.5251, 0.3892], ["Te", "2a", 0, 0.2886, 0], ["Se", "2b", 0, 0.7369, 0.5], ["Se", "4c", 0.2495, 0.2697, 0.7107]], "relaxed_in": "r²SCAN+rVV10", "starting_structure": "a calculated one from the Open Quantum Materials Database"}, "values": {"largest_longitudinal_e_C_per_m2": 0.27, "largest_longitudinal_d_pC_per_N": 6.0, "largest_shear_d_pC_per_N": 13.9, "size_of_hydrostatic_d_pC_per_N": 1.0, "largest_longitudinal_g_mV_m_per_N": 76.7, "largest_thickness_coupling_k2_percent": 1.0, "largest_shear_thickness_coupling_k2_percent": 4.5, "largest_clamped_film_e31f_C_per_m2": 0.31, "largest_harvesting_figure_GPa": 1.2, "e_C_per_m2": {"e14": 0.03, "e16": 0.16, "e21": 0.29, "e22": 0.04, "e23": -0.19, "e25": -0.14, "e34": -0.16, "e36": -0.17}, "d_pC_per_N": {"d14": 2.1, "d16": 7.5, "d21": 6.7, "d22": 0.6, "d23": -6.3, "d25": -5.0, "d34": -8.1, "d36": -8.6}, "elastic_constants_GPa": {"C11": 75.6, "C12": 48.7, "C13": 45.5, "C22": 73.5, "C23": 51.7, "C33": 82.1, "C44": 22.1, "C55": 14.1, "C66": 21.7, "C15": -7.5, "C25": 1.0, "C35": 3.1, "C46": -2.6}}, "ground_state": {"method": "r²SCAN+rVV10", "program": "dft", "energy_above_hull_meV_per_atom": 29, "magnetic_order": "none"}, "notes_on_the_results": {"notes": ["The longitudinal e is largest in size along (x, y, z) = (−0.78, 0.60, 0.19), at +0.27 C/m². Of that, −0.62 comes from the electrons with the atoms held, and +0.89 from the atoms' shifts.", "A plate's most nearly longitudinal thickness vibration has a coupling k² of up to 1.0%, with the plate's normal along (x, y, z) = (−0.79, 0.60, 0.16). Along it, the static permittivity with the cell held is 8.6, and the stiffness against stretching is 86 GPa. A shear thickness vibration's k² is up to 4.5%, with the normal along (x, y, z) = (−0.38, 0.71, 0.59). Its motion is along (x, y, z) = (0.89, 0.13, 0.45), with an e of 0.27 C/m² in size and a stiffness at zero field of 20.0 GPa. The static permittivity along that normal is 8.8.", "In a film that its substrate holds in the plane, the transverse coefficient e₃₁,f, which is the charge on its faces for a stretch in the plane, is up to 0.31 C/m² in size, with the film's normal along (x, y, z) = (0.27, 0.61, 0.74). With that normal, e₃₁,f is +0.31 C/m² for a stretch along (x, y, z) = (0.95, −0.31, −0.09), against +0.19 for one across that. Of the +0.31, −0.59 comes from the electrons with the atoms held, and +0.90 from the atoms' shifts. The harvesting figure e₃₁,f²/ε is up to 1.2 GPa, with the normal along (x, y, z) = (0.28, 0.61, 0.74), where the film's relative permittivity is 8.9.", "In size, the largest longitudinal d is 6.0 pC/N, along (x, y, z) = (−0.79, 0.59, 0.15). The largest voltage coefficient g of a plate with electrodes on its faces, which is d over the free crystal's permittivity, both along its normal, is 76.7 mV m/N, along (x, y, z) = (−0.80, 0.58, 0.15). The largest shear coefficient of any cut is 13.9 pC/N in size, with the field along b, and the shear in the plane normal to the field. The hydrostatic coefficient, which is the polarisation that an equal pressure on all sides gives, is 1.0 pC/N in size. For a field along the polar axis, in whichever sense gives the larger result, the least of the three principal strain coefficients is −6.7 pC/N."]}, "run_times": {"this_property": ["r²SCAN+rVV10 finite-difference Γ-point phonons with their ground state (8 atoms, 75 k-points): 63 s on 16 vCPUs (AMD EPYC).", "r²SCAN DFPT permittivity and Born charges with their ground state (8 atoms, 75 k-points, 7×7×7 k-mesh for the density and further k-points of its own for the field's response): 63 s on 16 vCPUs (AMD EPYC).", "r²SCAN+rVV10 single point with Berry-phase polarisation, 5 runs (8 atoms, 6×6×6 k-mesh): 1.7 to 1.8 min each on 4 vCPUs (AMD EPYC), summing to 8.7 min.", "r²SCAN+rVV10 single point with Berry-phase polarisation, 4 runs (8 atoms, 6×6×6 k-mesh): 41 to 46 s each on 16 vCPUs (AMD EPYC), summing to 2.8 min.", "Together these used 1.9 vCPU-hours."]}}